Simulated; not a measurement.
{"formula": "ZrNbNiP", "space_group": "P2_1/m", "property": "relaxed structure and formation energy", "method": {"name": "r²SCAN", "program": "dft", "known_error": "On compounds other than oxides and halides in our tests, it missed measured formation enthalpies by 0.06 eV per atom and volumes by 1.6% on average. Its competing phases and elements may have used any of our builds. Put on one zero, their energies agreed within 0.13 meV per atom in nine of ten, but about one magnetic run in fifty ended in another state."}, "notes": ["A learned potential took the relaxation's first steps, and DFT finished it. No distortion of lower symmetry was looked for, except any that an order of spins or orbitals brings, so the crystal may be unstable against one.", "The hull is built from a list of measured and predicted phases of these elements, in the same method. Most of those were relaxed by a learned potential and then loosely by DFT, which in a few left the potential's cell as it was.", "In our tests the cohesive energies of 22 transition metals missed by 0.4 eV per atom on average, and a compound carries its elements' errors in proportion.", "The states at the Fermi level are averaged over about 0.1 eV.", "Our list of phases has no other structure of this formula, so none was compared."], "structure": {"cell": {"a": 5.073, "b": 3.582, "c": 7.282, "beta": 110.26}, "sites": [["Zr", "2e", 0.2074, 0.25, 0.4264], ["Nb", "2e", 0.1959, 0.25, 0.9314], ["Ni", "2e", 0.6416, 0.25, 0.2755], ["P", "2e", 0.6428, 0.25, 0.7965]], "relaxed_in": "r²SCAN", "before_relaxation": {"source": "a calculated one from the Open Quantum Materials Database", "space_group": "P2_1/m", "cell": {"a": 5.103, "b": 3.607, "c": 7.294, "beta": 110.2}, "sites": [["Zr", "2e", 0.2072, 0.25, 0.4257], ["Nb", "2e", 0.1948, 0.25, 0.9308], ["Ni", "2e", 0.6428, 0.25, 0.2763], ["P", "2e", 0.6444, 0.25, 0.797]]}}, "values": {"formation_energy_eV_per_atom": -0.923, "energy_above_hull_meV_per_atom": 58, "cohesive_energy_eV_per_atom": 5.96, "band_gap_eV": 0.0, "states_at_fermi_level_per_eV_per_atom": 0.68, "unenhanced_sommerfeld_coefficient_mJ_per_K2_per_mol_of_atoms": 1.61, "density_g_per_cm3": 7.32, "volume_Å3_per_atom": 15.52, "magnetic_order": "none", "dimensions_of_bonding": 3, "is_polar": false, "nearest_neighbours_Å": {"Ni–P": 2.25, "Nb–P": 2.58, "Zr–Ni": 2.7}, "neighbours": {"Zr": "4 Ni (1 at 2.70, 2 at 2.71 and 1 at 2.78 Å), 3 P (2 at 2.70 and 1 at 2.83 Å), 6 Zr (2 at 3.22, 2 at 3.31 and 2 at 3.58 Å) and 3 Nb (2 at 3.24 and 1 at 3.58 Å)", "Nb": "4 P (2 at 2.58, 1 at 2.63 and 1 at 2.77 Å), 3 Ni (2 at 2.65 and 1 at 2.73 Å), 4 Nb (2 at 3.09 and 2 at 3.40 Å) and 2 Zr at 3.24 Å", "Ni": "2 P at 2.25 Å (106° apart), 3 Nb (2 at 2.65 and 1 at 2.73 Å) and 4 Zr (1 at 2.70, 2 at 2.71 and 1 at 2.78 Å)", "P": "2 Ni at 2.25 Å (106° apart), 4 Nb (2 at 2.58, 1 at 2.63 and 1 at 2.77 Å) and 3 Zr (2 at 2.70 and 1 at 2.83 Å)"}, "shortest_distances_of_other_pairs_Å": {"Ni–Ni": 3.58}, "lowest_mixture_of_other_formulas": [{"formula": "ZrNbP", "space_group": "Pnma", "share_of_atoms": 0.321, "formation_energy_eV_per_atom": -1.201, "structure_is_from": "the Materials Project"}, {"formula": "ZrNiP", "space_group": "P6_3/mmc", "share_of_atoms": 0.321, "formation_energy_eV_per_atom": -1.253, "structure_is_from": "our own calculations"}, {"formula": "Nb4NiP", "space_group": "P4/nbm", "share_of_atoms": 0.214, "formation_energy_eV_per_atom": -0.605, "structure_is_from": "our own calculations"}, {"formula": "ZrNi3", "space_group": "P6_3/mmc", "share_of_atoms": 0.143, "formation_energy_eV_per_atom": -0.441, "structure_is_from": "the Materials Project"}], "energy_above_that_mixture_meV_per_atom": 58}, "notes_on_the_results": {"notes": ["Through its 3 P, Zr shares edges with 2 Zr and 1 Nb, and corners with 2 Zr (Zr–P–Zr 83°) and 10 Nb. Through its 4 P, Nb shares edges with 1 Zr and 4 Nb, and corners with 10 Zr and 4 Nb (Nb–P–Nb 88 to 140°). That count leaves out Ni.", "The formation energy is relative to ω-Zr (lower in r²SCAN than its usual form), bcc Nb, ferromagnetic fcc Ni and black P (measured enthalpies usually start from red P or else from white P, which lies higher).", "No lower state came from starting with parallel or opposed spins."]}, "run_times": {"relaxation_and_ground_state": ["The learned potential PET-OMat, first guess at the structure, which DFT may not use (8 atoms): 9 s on 4 vCPUs (AMD EPYC).", "r²SCAN single point, 7 runs (8 atoms): from 16 s (240 k-points, light settings) to 59 s (240 k-points, spin-polarised, light settings) on 4 vCPUs (Intel Xeon), summing to 3.9 min.", "r²SCAN single point, 5 runs: from 8 s (8 atoms, 756 k-points) to 15 s (16 atoms, 120 k-points, spin-polarised, light settings) on 16 vCPUs (AMD EPYC), summing to 57 s.", "r²SCAN relaxation (8 atoms, 320 k-points, 6 steps): 9 s on 16 vCPUs (AMD EPYC).", "r²SCAN single point with band energies (8 atoms, 336 k-points, bands at 481 k-points): 9 s on 16 vCPUs (AMD EPYC).", "Together these used 36 vCPU-minutes."]}}